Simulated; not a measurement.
{"formula": "Mn4CoZnN2", "space_group": "P-6m2", "property": "a calculation that gave no result", "of": {"calculation": "magnetocrystalline anisotropy", "settings": {"functional": "r2SCAN", "self-consistent": false}}, "method": {"name": "magnetocrystalline anisotropy, for the crystal as relaxed in r²SCAN", "program": "dft"}, "notes": ["The remaining notes are on the crystal's structure and ground state.", "r²SCAN can give a metal moments that are too large, or that the real one lacks, and can choose the wrong order.", "r²SCAN's large moments on Mn made several metals' volumes over 5% too large in our tests."], "caution": "The crystal's structure or ground state is in some doubt; see the notes after the results.", "structure": {"cell": {"a": 2.842, "c": 12.908}, "sites": [["Mn", "2g", 0, 0, 0.3337], ["Mn", "2h", "1/3", "2/3", 0.151], ["Co", "1a", 0, 0, 0], ["Zn", "1d", "1/3", "2/3", 0.5], ["N", "2i", "2/3", "1/3", 0.2456]], "relaxed_in": "r²SCAN", "starting_structure": "a calculated one from the Open Quantum Materials Database"}, "ground_state": {"method": "r²SCAN", "program": "dft", "energy_above_hull_meV_per_atom": 115, "magnetic_order": "antiferromagnetic"}, "notes_on_the_results": {"notes": ["The anisotropy is not settled, since the spins' response to spin–orbit coupling comes out unstable. An unstable response may be the method's fault, or the calculated collinear order may be no minimum.", "The remaining notes are on the crystal's structure and ground state.", "In its magnetic order, a distortion strains the crystal by up to 0.5% and shifts atoms by up to 0.08 Å, which is averaged out in the structure that is given."]}, "run_times": {"this_calculation": ["r²SCAN single point with force-theorem magnetic anisotropy, stopped by an error, 3 runs (16 atoms, 294 k-points, spin-polarised): 65 s to 4.0 min each on 16 vCPUs, summing to 8.2 min."]}}